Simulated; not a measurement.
{"formula": "NbCo5Al4", "space_group": "P4/mmm", "property": "altermagnetism and spin splitting", "method": {"name": "r²SCAN", "program": "dft", "known_error": "Its classing of a given order agreed with a second analysis for all 137 antiferromagnets in our tests, so it is as sure as the calculated order and structure."}, "notes": ["The remaining notes are on the crystal's structure and ground state.", "r²SCAN puts the magnetic metals Cr, Fe and Co too low in energy beside many of their compounds, so one that has been made can seem unstable, most of all where that element is among its competing phases.", "r²SCAN can give a metal moments that are too large, or that the real one lacks, and can choose the wrong order."], "values": {"is_altermagnet": false, "largest_spin_moment_within_a_sphere_μB": 1.2}, "structure": {"cell": {"a": 2.821, "c": 15.091}, "sites": [["Nb", "1a", 0, 0, 0], ["Co", "1d", 0.5, 0.5, 0.5], ["Co", "2h", 0.5, 0.5, 0.1176], ["Co", "2h", 0.5, 0.5, 0.311], ["Al", "2g", 0, 0, 0.2144], ["Al", "2g", 0, 0, 0.405]], "relaxed_in": "r²SCAN", "starting_structure": "a calculated one from the Alexandria database"}, "ground_state": {"method": "r²SCAN", "program": "dft", "energy_above_hull_meV_per_atom": 61, "magnetic_order": "antiferromagnetic"}, "notes_on_the_results": {"notes": ["In the calculated order, spins are opposed in all of the Co2–Co2 pairs at 2.82 Å and in all of the Co3–Co3 pairs at 2.82 Å. An element's sites are numbered as they come in the structure. The real crystal's pattern can be another.", "It isn't an altermagnet, since a translation takes one spin's atoms to the other's, which makes the two spins' bands the same at every k-point. None of the orders that were searched is one."]}}